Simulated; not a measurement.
{"formula": "Ba5Er8Zn4O21", "space_group": "I4/m", "property": "lattice thermal conductivity", "of": {"temperature_K": 300}, "method": {"name": "the phonons' Boltzmann equation with three-phonon, four-phonon and isotope scattering, and wave-like tunnelling between branches, on forces from r²SCAN", "program": "Our DFT code, phono3py 4.13 and FourPhonon 1.3, with our own scripts for the force constants", "known_error": "Our test against measurement left out runs that failed such a check."}, "notes": ["The 4f levels of Er, which scatter phonons and hold heat in a real crystal, are left out.", "An element's sites are numbered in the order in which the structure lists them.", "Wavevectors q are in the reciprocal axes of the conventional cell.", "Our tests of these vibrations against measurement had no crystal with a partly filled 4f shell in the core.", "The remaining notes are on the crystal's structure and ground state.", "Er is calculated as trivalent, with its 4f electrons held in the core, so their moment and levels are left out. Its PAW file is pslibrary's, regenerated with an added f projector that was set by agreement with VASP.", "The gap in r²SCAN is usually too narrow, but the 4f levels that are left out, above all Pr's and Tb's, can really lie inside a wide gap, and make the real one narrower still."], "caution": "Some of these results are doubtful; see the notes after them.", "structure": {"cell": {"a": 13.642, "c": 5.661}, "sites": [["Ba", "2a", 0, 0, 0], ["Ba", "8h", 0.1398, 0.4641, 0], ["Er", "8h", 0.168, 0.7525, 0], ["Er", "8h", 0.3577, 0.5881, 0], ["Zn", "8h", 0.0405, 0.2498, 0], ["O", "2b", 0, 0, 0.5], ["O", "8h", 0.0386, 0.6294, 0], ["O", "16i", 0.0482, 0.8226, 0.2502], ["O", "16i", 0.1481, 0.2574, 0.2481]], "relaxed_in": "r²SCAN", "starting_structure": "a measured one from the Crystallography Open Database"}, "values": {"conductivity_W_per_m_K": null}, "ground_state": {"method": "r²SCAN", "program": "our DFT code", "energy_above_hull_meV_per_atom": 0, "magnetic_order_without_4f_moments": "none"}, "notes_on_the_results": {"notes": ["The conductivity isn't settled, since the mesh of phonons is too coarse for it.", "The solution itself came to 3.82 W/(m K), as a mean over directions. That and the figures below may be far off, and count as no values. The force constants were fitted to the forces in 38 randomly displaced supercells, with Born charges found by perturbation theory in our DFT code with r²SCAN.", "By direction, the solution came to 3.48 W/(m K) in the plane of a and b, and 4.50 along c.", "The heat capacity is 2.52 MJ/(m³ K). In displacements as large as classical thermal motion's, the cubic forces are 15% of the harmonic ones. The strongest bonds set that figure, which says little of a loosely held atom. Over all the modes, most of which carry little heat, the phonons' widths are on average 2.8% of their frequencies. Four-phonon collisions make 6% of the scattering of those that carry the heat.", "Half of the heat is carried by phonons below 49 cm⁻¹, and nine tenths below 138, in a spectrum that reaches 616. Half is carried by free paths of over 53 nm, in modes that hold 0.48% of the heat capacity. Half is carried by phonons that are faster than 2.7 km/s, and half by those that live longer than 17 ps. These medians follow whichever modes still carry the heat, so more scattering can raise them.", "By frequency, in steps of 50 cm⁻¹ from zero, the shares of the heat are 50, 36, 5, 2, 2 and 1%, with 4% above 300. By branch, counted from the lowest at each wavevector, the first 6 carry 20, 27, 26, 5, 2 and 1%, and the other 108 together 19%.", "These are the 8 modes with the largest shares of the heat on this mesh of 126 wavevectors, each with its number of equivalent wavevectors, its frequency, speed and lifetime, and their joint share: branch 3 at q = (1/3, 0, 0), ×4, 43 cm⁻¹, 5.1 km/s, 33 ps, 12.0%; branch 2 at q = (1/3, 0, 1/7), ×8, 39 cm⁻¹, 3.1 km/s, 32 ps, 7.3%; branch 3 at q = (0, 0, 1/7), ×2, 50 cm⁻¹, 5.7 km/s, 26 ps, 6.2%; branch 3 at q = (1/3, 0, 1/7), ×8, 59 cm⁻¹, 4.7 km/s, 11 ps, 5.7%; branch 2 at q = (1/3, 1/3, 0), ×4, 35 cm⁻¹, 2.8 km/s, 40 ps, 3.8%; branch 1 at q = (1/3, 0, 0), ×4, 19 cm⁻¹, 2.4 km/s, 47 ps, 3.7%; branch 1 at q = (1/3, 1/3, 1/7), ×8, 40 cm⁻¹, 2.6 km/s, 24 ps, 3.6%; branch 2 at q = (1/3, 0, 0), ×4, 22 cm⁻¹, 2.7 km/s, 33 ps, 3.5%. The modes nearest Γ also stand for the longer waves that the mesh misses, so their shares, and those of the lowest frequencies, depend on the mesh.", "It would be 5% higher without four-phonon scattering, the same with one isotope of each element, and the same by relaxation times, which treat every collision as resisting the flow. Tunnelling between modes gives 15% of it, or 0.58 W/(m K), which is left out of the shares of the heat above. Our own correction for the longest sound waves, which phono3py's mesh samples poorly, gives 19% of the conductivity. In grains of 100 nm, whose walls scatter every phonon, it is 2.57 W/(m K), or 67% as much. That includes 0.58 W/(m K) of tunnelling, which was calculated again with the walls' scattering added to the modes' widths. Of the heat in those grains, tunnelling aside, half is carried below 58 cm⁻¹ and nine tenths below 215, and the lowest three branches carry 61%. With tunnelling, the conductivity within such a grain is 2.24 W/(m K) along a, 2.24 along b and 3.23 along c. Tunnelling isn't calculated again for the mean values without four-phonon scattering and with one isotope of each element, but is held at 0.58 W/(m K).", "By the fitted force constants, the lowest optical mode at Γ is 66 cm⁻¹, moving the atoms mostly along c, with 82% of its kinetic energy on Er (56% on Er1 and 25% on Er2) and 11% on O; and the lowest mode of the waves that double the cell, at q = (1/2, 1/2, 0), is 36 cm⁻¹, moving the atoms mostly along c, with 58% of its kinetic energy on Er (31% on Er2 and 27% on Er1), 18% on Ba (11% on Ba2) and 14% on O. Under 40 cm⁻¹ the fit can be off by tens of cm⁻¹, and can hide a weak instability. A mode can be low because its atoms are heavy, so these shares needn't show which atom is held most loosely.", "A separate calculation of its harmonic spectrum, by frozen waves, found no imaginary mode at its own wavevectors."]}, "run_times": {"this_property": ["Drawing of randomly displaced supercells: 3 s on 4 vCPUs (Intel Xeon).", "Our DFT code, r²SCAN single point, 40 runs: from 24 s (190 atoms, 1 k-point) to 2.0 min (190 atoms, 4 k-points) on 16 vCPUs (Intel Xeon), summing to 33 min.", "Our DFT code, r²SCAN single point, 2 runs (114 atoms, 1 k-point): 38 to 39 s each on 4 vCPUs (Intel Xeon).", "Our DFT code, r²SCAN DFPT permittivity and Born charges with their ground state (38 atoms, 24 k-points, 24-point k-mesh for the field's response in a reduced basis): 9.2 min on 16 vCPUs (Intel Xeon).", "phono3py and FourPhonon, phonon Boltzmann transport with three-phonon scattering and randomly sampled four-phonon processes, after a fit of force constants to given forces (38 atoms, 126 three-phonon q-points): 7.3 min on 16 vCPUs (AMD EPYC).", "Together these used 13 vCPU-hours."]}}